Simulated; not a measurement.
{"series": "A molecule breaks one of a surface atom's bonds (the etchant: HF; the proton's relay: none; the surface: amorphous Si₂N₂O with 1.7 NH₂, 3.4 OH and 3.4 NH per nm²; the site: 2; the bond: to *O (a back bond); the atom's bonds to the solid: 3)", "what_changes": "the atom's end groups", "about": "These values are gathered from the members' own records, and the series may have further members that aren't given here. A pair of members is compared in the methods that have both. The methods disagree on it if two put it in opposite orders, each by more than any stated margin, and it's otherwise too close to tell if one is within that margin. Signs are counted likewise. A percentage is null where the mean size is within the margin. Agreement between methods doesn't show that they're right.", "quantities": [{"quantity": "the barrier from the lowest earlier minimum on the surface to the saddle, in eV", "methods_and_checks": ["Plane-wave PAW DFT on slabs in VASP 6.6.1, with no zero-point terms. A learned potential proposed the structures, r²SCAN+rVV10 converged them, and any other method is a single point on those. Where 17 saddles from the same search were set against experiments, mostly for small molecules on silicon and metals, r²SCAN+rVV10's energy from the gas was off by 0.38 eV on average (70% of their mean size), and too low in 16. Against seven measured activation energies of eliminations from silanes, halodisilanes and germanes in the gas, r²SCAN+rVV10 with zero-point terms was off by 0.18 eV on average (8%), and missed our mark on the changes between like reactions (0.28 eV off, or about 100% of their mean size). On those molecules ωB97M-V (7%) and CCSD(T) (5%) met our marks. The highest step of one atom's removal didn't predict the measured activation energies of eight whole etches of Si and SiO₂, and missed our mark. Three of those, all by halogens or their atoms, had a stage for which no path to a stable product was found, and the other five were off by 0.8 eV on average (about 80%). These checks, and any counts of repeated searches, are from calculations in our DFT code, another code. The quickest 26 of 28 steps that were searched afresh in both codes had the same sort of outcome, though in one a search found only a part of the path. Their r²SCAN+rVV10 barriers and other energies differed by a mean 0.018 eV (under 2%), and by at most 0.05 eV but for two reaction energies (0.13 and 0.28 eV), whose searches probably found different products. The other 2 weren't compared. RPBE has no dispersion term, so can put a state that dispersion binds, as it does a large adsorbed molecule, far too high. The methods' agreement is therefore also counted without it."], "members": [{"member": "(NH₂)", "note": "Its own record lists a doubt.", "r²SCAN+rVV10": 1.05, "HSE06-D3(BJ)": 1.15, "rev-vdW-DF2": 1.03, "RPBE": 1.24}, {"member": "F", "note": "Its own record lists a doubt.", "r²SCAN+rVV10": 1.1, "HSE06-D3(BJ)": 1.2, "rev-vdW-DF2": 1.09, "RPBE": 1.29}], "agreement": {"margin": 0.03, "all methods but RPBE": {"on_each_member's_sign": {"agree": 2, "disagree": 0}, "on_each_pair's_order": {"agree": 1, "disagree": 0}}, "all methods": {"on_each_member's_sign": {"agree": 2, "disagree": 0}, "on_each_pair's_order": {"agree": 1, "disagree": 0}}, "HSE06-D3(BJ) against r²SCAN+rVV10": {"on_each_member's_sign": {"agree": 2, "disagree": 0}, "on_each_pair's_order": {"agree": 1, "disagree": 0}, "mean_difference": 0.1, "mean_absolute_difference_as_percent_of_the_mean_size": 9.3, "mean_absolute_difference_in_changes_between_members_as_percent_of_their_mean_size": 0.0}, "rev-vdW-DF2 against r²SCAN+rVV10": {"on_each_member's_sign": {"agree": 2, "disagree": 0}, "on_each_pair's_order": {"agree": 1, "disagree": 0}, "mean_difference": -0.015, "mean_absolute_difference_as_percent_of_the_mean_size": 1.4, "mean_absolute_difference_in_changes_between_members_as_percent_of_their_mean_size": 20.0}, "RPBE against r²SCAN+rVV10": {"on_each_member's_sign": {"agree": 2, "disagree": 0}, "on_each_pair's_order": {"agree": 1, "disagree": 0}, "mean_difference": 0.19, "mean_absolute_difference_as_percent_of_the_mean_size": 17.7, "mean_absolute_difference_in_changes_between_members_as_percent_of_their_mean_size": 0.0}}}, {"quantity": "the largest rise on the whole way from the reactants to the products, any desorption included, in eV", "methods_and_checks": ["Plane-wave PAW DFT on slabs in VASP 6.6.1, with no zero-point terms. A learned potential proposed the structures, r²SCAN+rVV10 converged them, and any other method is a single point on those. Where 17 saddles from the same search were set against experiments, mostly for small molecules on silicon and metals, r²SCAN+rVV10's energy from the gas was off by 0.38 eV on average (70% of their mean size), and too low in 16. Against seven measured activation energies of eliminations from silanes, halodisilanes and germanes in the gas, r²SCAN+rVV10 with zero-point terms was off by 0.18 eV on average (8%), and missed our mark on the changes between like reactions (0.28 eV off, or about 100% of their mean size). On those molecules ωB97M-V (7%) and CCSD(T) (5%) met our marks. The highest step of one atom's removal didn't predict the measured activation energies of eight whole etches of Si and SiO₂, and missed our mark. Three of those, all by halogens or their atoms, had a stage for which no path to a stable product was found, and the other five were off by 0.8 eV on average (about 80%). These checks, and any counts of repeated searches, are from calculations in our DFT code, another code. The quickest 26 of 28 steps that were searched afresh in both codes had the same sort of outcome, though in one a search found only a part of the path. Their r²SCAN+rVV10 barriers and other energies differed by a mean 0.018 eV (under 2%), and by at most 0.05 eV but for two reaction energies (0.13 and 0.28 eV), whose searches probably found different products. The other 2 weren't compared. RPBE has no dispersion term, so can put a state that dispersion binds, as it does a large adsorbed molecule, far too high. The methods' agreement is therefore also counted without it."], "members": [{"member": "(NH₂)", "note": "Its own record lists a doubt.", "r²SCAN+rVV10": 1.05, "HSE06-D3(BJ)": 1.15, "rev-vdW-DF2": 1.03, "RPBE": 1.24}, {"member": "F", "note": "Its own record lists a doubt.", "r²SCAN+rVV10": 1.1, "HSE06-D3(BJ)": 1.2, "rev-vdW-DF2": 1.09, "RPBE": 1.29}], "agreement": {"margin": 0.03, "all methods but RPBE": {"on_each_member's_sign": {"agree": 2, "disagree": 0}, "on_each_pair's_order": {"agree": 1, "disagree": 0}}, "all methods": {"on_each_member's_sign": {"agree": 2, "disagree": 0}, "on_each_pair's_order": {"agree": 1, "disagree": 0}}, "HSE06-D3(BJ) against r²SCAN+rVV10": {"on_each_member's_sign": {"agree": 2, "disagree": 0}, "on_each_pair's_order": {"agree": 1, "disagree": 0}, "mean_difference": 0.1, "mean_absolute_difference_as_percent_of_the_mean_size": 9.3, "mean_absolute_difference_in_changes_between_members_as_percent_of_their_mean_size": 0.0}, "rev-vdW-DF2 against r²SCAN+rVV10": {"on_each_member's_sign": {"agree": 2, "disagree": 0}, "on_each_pair's_order": {"agree": 1, "disagree": 0}, "mean_difference": -0.015, "mean_absolute_difference_as_percent_of_the_mean_size": 1.4, "mean_absolute_difference_in_changes_between_members_as_percent_of_their_mean_size": 20.0}, "RPBE against r²SCAN+rVV10": {"on_each_member's_sign": {"agree": 2, "disagree": 0}, "on_each_pair's_order": {"agree": 1, "disagree": 0}, "mean_difference": 0.19, "mean_absolute_difference_as_percent_of_the_mean_size": 17.7, "mean_absolute_difference_in_changes_between_members_as_percent_of_their_mean_size": 0.0}}}, {"quantity": "the saddle's energy from the gas, in eV", "methods_and_checks": ["Plane-wave PAW DFT on slabs in VASP 6.6.1, with no zero-point terms. A learned potential proposed the structures, r²SCAN+rVV10 converged them, and any other method is a single point on those. Where 17 saddles from the same search were set against experiments, mostly for small molecules on silicon and metals, r²SCAN+rVV10's energy from the gas was off by 0.38 eV on average (70% of their mean size), and too low in 16. Against seven measured activation energies of eliminations from silanes, halodisilanes and germanes in the gas, r²SCAN+rVV10 with zero-point terms was off by 0.18 eV on average (8%), and missed our mark on the changes between like reactions (0.28 eV off, or about 100% of their mean size). On those molecules ωB97M-V (7%) and CCSD(T) (5%) met our marks. The highest step of one atom's removal didn't predict the measured activation energies of eight whole etches of Si and SiO₂, and missed our mark. Three of those, all by halogens or their atoms, had a stage for which no path to a stable product was found, and the other five were off by 0.8 eV on average (about 80%). These checks, and any counts of repeated searches, are from calculations in our DFT code, another code. The quickest 26 of 28 steps that were searched afresh in both codes had the same sort of outcome, though in one a search found only a part of the path. Their r²SCAN+rVV10 barriers and other energies differed by a mean 0.018 eV (under 2%), and by at most 0.05 eV but for two reaction energies (0.13 and 0.28 eV), whose searches probably found different products. The other 2 weren't compared. RPBE has no dispersion term, so can put a state that dispersion binds, as it does a large adsorbed molecule, far too high. The methods' agreement is therefore also counted without it."], "members": [{"member": "(NH₂)", "note": "Its own record lists a doubt.", "r²SCAN+rVV10": 0.06, "HSE06-D3(BJ)": 0.23, "rev-vdW-DF2": 0.09, "RPBE": 0.63}, {"member": "F", "note": "Its own record lists a doubt.", "r²SCAN+rVV10": 0.27, "HSE06-D3(BJ)": 0.45, "rev-vdW-DF2": 0.31, "RPBE": 0.81}], "agreement": {"margin": 0.03, "all methods but RPBE": {"on_each_member's_sign": {"agree": 2, "disagree": 0}, "on_each_pair's_order": {"agree": 1, "disagree": 0}}, "all methods": {"on_each_member's_sign": {"agree": 2, "disagree": 0}, "on_each_pair's_order": {"agree": 1, "disagree": 0}}, "HSE06-D3(BJ) against r²SCAN+rVV10": {"on_each_member's_sign": {"agree": 2, "disagree": 0}, "on_each_pair's_order": {"agree": 1, "disagree": 0}, "mean_difference": 0.175, "mean_absolute_difference_as_percent_of_the_mean_size": 106.1, "mean_absolute_difference_in_changes_between_members_as_percent_of_their_mean_size": 4.8}, "rev-vdW-DF2 against r²SCAN+rVV10": {"on_each_member's_sign": {"agree": 2, "disagree": 0}, "on_each_pair's_order": {"agree": 1, "disagree": 0}, "mean_difference": 0.035, "mean_absolute_difference_as_percent_of_the_mean_size": 21.2, "mean_absolute_difference_in_changes_between_members_as_percent_of_their_mean_size": 4.8}, "RPBE against r²SCAN+rVV10": {"on_each_member's_sign": {"agree": 2, "disagree": 0}, "on_each_pair's_order": {"agree": 1, "disagree": 0}, "mean_difference": 0.555, "mean_absolute_difference_as_percent_of_the_mean_size": 336.4, "mean_absolute_difference_in_changes_between_members_as_percent_of_their_mean_size": 14.3}}}, {"quantity": "the adsorption energy, in eV", "methods_and_checks": ["Plane-wave PAW DFT on slabs in VASP 6.6.1, with no zero-point terms. A learned potential proposed the structures, r²SCAN+rVV10 converged them, and any other method is a single point on those. Where 17 saddles from the same search were set against experiments, mostly for small molecules on silicon and metals, r²SCAN+rVV10's energy from the gas was off by 0.38 eV on average (70% of their mean size), and too low in 16. Against seven measured activation energies of eliminations from silanes, halodisilanes and germanes in the gas, r²SCAN+rVV10 with zero-point terms was off by 0.18 eV on average (8%), and missed our mark on the changes between like reactions (0.28 eV off, or about 100% of their mean size). On those molecules ωB97M-V (7%) and CCSD(T) (5%) met our marks. The highest step of one atom's removal didn't predict the measured activation energies of eight whole etches of Si and SiO₂, and missed our mark. Three of those, all by halogens or their atoms, had a stage for which no path to a stable product was found, and the other five were off by 0.8 eV on average (about 80%). These checks, and any counts of repeated searches, are from calculations in our DFT code, another code. The quickest 26 of 28 steps that were searched afresh in both codes had the same sort of outcome, though in one a search found only a part of the path. Their r²SCAN+rVV10 barriers and other energies differed by a mean 0.018 eV (under 2%), and by at most 0.05 eV but for two reaction energies (0.13 and 0.28 eV), whose searches probably found different products. The other 2 weren't compared. RPBE has no dispersion term, so can put a state that dispersion binds, as it does a large adsorbed molecule, far too high. The methods' agreement is therefore also counted without it."], "members": [{"member": "(NH₂)", "note": "Its own record lists a doubt.", "r²SCAN+rVV10": -0.99, "HSE06-D3(BJ)": -0.92, "rev-vdW-DF2": -0.94, "RPBE": -0.61}, {"member": "F", "note": "Its own record lists a doubt.", "r²SCAN+rVV10": -0.83, "HSE06-D3(BJ)": -0.76, "rev-vdW-DF2": -0.78, "RPBE": -0.48}], "agreement": {"margin": 0.03, "all methods but RPBE": {"on_each_member's_sign": {"agree": 2, "disagree": 0}, "on_each_pair's_order": {"agree": 1, "disagree": 0}}, "all methods": {"on_each_member's_sign": {"agree": 2, "disagree": 0}, "on_each_pair's_order": {"agree": 1, "disagree": 0}}, "HSE06-D3(BJ) against r²SCAN+rVV10": {"on_each_member's_sign": {"agree": 2, "disagree": 0}, "on_each_pair's_order": {"agree": 1, "disagree": 0}, "mean_difference": 0.07, "mean_absolute_difference_as_percent_of_the_mean_size": 7.7, "mean_absolute_difference_in_changes_between_members_as_percent_of_their_mean_size": 0.0}, "rev-vdW-DF2 against r²SCAN+rVV10": {"on_each_member's_sign": {"agree": 2, "disagree": 0}, "on_each_pair's_order": {"agree": 1, "disagree": 0}, "mean_difference": 0.05, "mean_absolute_difference_as_percent_of_the_mean_size": 5.5, "mean_absolute_difference_in_changes_between_members_as_percent_of_their_mean_size": 0.0}, "RPBE against r²SCAN+rVV10": {"on_each_member's_sign": {"agree": 2, "disagree": 0}, "on_each_pair's_order": {"agree": 1, "disagree": 0}, "mean_difference": 0.365, "mean_absolute_difference_as_percent_of_the_mean_size": 40.1, "mean_absolute_difference_in_changes_between_members_as_percent_of_their_mean_size": 18.8}}}, {"quantity": "the reaction energy, in eV", "methods_and_checks": ["Plane-wave PAW DFT on slabs in VASP 6.6.1, with no zero-point terms. A learned potential proposed the structures, r²SCAN+rVV10 converged them, and any other method is a single point on those. Where 17 saddles from the same search were set against experiments, mostly for small molecules on silicon and metals, r²SCAN+rVV10's energy from the gas was off by 0.38 eV on average (70% of their mean size), and too low in 16. Against seven measured activation energies of eliminations from silanes, halodisilanes and germanes in the gas, r²SCAN+rVV10 with zero-point terms was off by 0.18 eV on average (8%), and missed our mark on the changes between like reactions (0.28 eV off, or about 100% of their mean size). On those molecules ωB97M-V (7%) and CCSD(T) (5%) met our marks. The highest step of one atom's removal didn't predict the measured activation energies of eight whole etches of Si and SiO₂, and missed our mark. Three of those, all by halogens or their atoms, had a stage for which no path to a stable product was found, and the other five were off by 0.8 eV on average (about 80%). These checks, and any counts of repeated searches, are from calculations in our DFT code, another code. The quickest 26 of 28 steps that were searched afresh in both codes had the same sort of outcome, though in one a search found only a part of the path. Their r²SCAN+rVV10 barriers and other energies differed by a mean 0.018 eV (under 2%), and by at most 0.05 eV but for two reaction energies (0.13 and 0.28 eV), whose searches probably found different products. The other 2 weren't compared. RPBE has no dispersion term, so can put a state that dispersion binds, as it does a large adsorbed molecule, far too high. The methods' agreement is therefore also counted without it."], "members": [{"member": "(NH₂)", "note": "Its own record lists a doubt. It's to the lowest product found, which is at another bond or site than the path. The path's own is -0.36 eV in r²SCAN+rVV10.", "r²SCAN+rVV10": -0.65, "HSE06-D3(BJ)": -0.61, "rev-vdW-DF2": -0.49, "RPBE": -0.09}, {"member": "F", "note": "Its own record lists a doubt. It's to the lowest product found. The path's own is -0.46 eV in r²SCAN+rVV10.", "r²SCAN+rVV10": -0.51, "HSE06-D3(BJ)": -0.35, "rev-vdW-DF2": -0.39, "RPBE": -0.04}], "agreement": {"margin": 0.03, "all methods but RPBE": {"on_each_member's_sign": {"agree": 2, "disagree": 0}, "on_each_pair's_order": {"agree": 1, "disagree": 0}}, "all methods": {"on_each_member's_sign": {"agree": 2, "disagree": 0}, "on_each_pair's_order": {"agree": 1, "disagree": 0}}, "HSE06-D3(BJ) against r²SCAN+rVV10": {"on_each_member's_sign": {"agree": 2, "disagree": 0}, "on_each_pair's_order": {"agree": 1, "disagree": 0}, "mean_difference": 0.1, "mean_absolute_difference_as_percent_of_the_mean_size": 17.2, "mean_absolute_difference_in_changes_between_members_as_percent_of_their_mean_size": 85.7}, "rev-vdW-DF2 against r²SCAN+rVV10": {"on_each_member's_sign": {"agree": 2, "disagree": 0}, "on_each_pair's_order": {"agree": 1, "disagree": 0}, "mean_difference": 0.14, "mean_absolute_difference_as_percent_of_the_mean_size": 24.1, "mean_absolute_difference_in_changes_between_members_as_percent_of_their_mean_size": 28.6}, "RPBE against r²SCAN+rVV10": {"on_each_member's_sign": {"agree": 2, "disagree": 0}, "on_each_pair's_order": {"agree": 1, "disagree": 0}, "mean_difference": 0.515, "mean_absolute_difference_as_percent_of_the_mean_size": 88.8, "mean_absolute_difference_in_changes_between_members_as_percent_of_their_mean_size": 64.3}}}]}